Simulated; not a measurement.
{"material": "amorphous Zr₇₈Al₁₃Ta₉", "family": "amorphous metals", "design": {"base": "Zr", "second": "Al", "second_percent": 13, "third": "Ta", "third_percent": 9, "fourth": null, "fourth_percent": 0}, "nominal_atomic_percent": {"Al": 13.0, "Ta": 9.0, "Zr": 78.0}, "method": "The learned potential PET-MAD-S 1.6 cooled 6 melts of about 100 atoms (starting temperature 2400 to 2800 K) at 26 to 86 K/ps, with its pressure corrected to DFT's, to 45% of their starting temperature, and then to 300 K in a few ps. r²SCAN then relaxed each glass's atoms and volume at 0 K. So fast a quench leaves more disorder than a real glass has, and the composition may really crystallise or unmix. VASP then calculated the cells in r²SCAN at one k-point, without spin. A cell counts as relaxed if no force is over 0.15 eV/Å. For the moduli, our DFT code relaxed the atoms of each cell further, to a tolerance of 0.01 eV/Å, in r²SCAN at one k-point, at VASP's volume and with spin treated as in VASP. In the cells that gave moduli, atoms moved by up to 0.94 Å, so some of the moduli are of a slightly different structure from the other values'. Our DFT code then relaxed the atoms again under each of six strains, at ±1%. A cell gives no moduli if an atom then moves by over 0.15 Å. The cells that stay elastic may be stiffer than the others. A standard error from two or three cells can be far too small. One k-point is coarse for a metal, so a finer mesh could move the moduli either way. The moduli are Voigt's averages, an upper bound. Neighbours are counted within the mean of their solid-angle shells, and their means are over the atoms. The mean bond length averages each kind of bond's median. The formation energy is from the elements' crystals and molecules, whose runs had their own cutoff and k-meshes, with no correction.", "check_against_measurements": {"summary": "Against measurements on amorphous metals, this method's mean error, and its root-mean-square error in a change, were: density 3% high and 9% (31 cases); Young's modulus 9% low and 17% (58 cases, and 2 with no value). Over amorphous materials of all sorts, they were 1% high and 2% for 50 bond lengths, and 1% high and 13% for 53 coordination numbers. No formation energy or thermal conductivity was compared. Magnetisations were compared almost only for alloys rich in Fe, Co and Ni. The spins start parallel, so a dilute alloy can keep a moment here and really be no ferromagnet, as Co₄₅Y₅₅ did, with 0.12 T. Moduli for which DFT relaxed the atoms under strain, as here, weren't compared with measurements. In those that were, a learned potential proposed how the atoms shift, which relaxes them less fully, and so gives stiffer values. So this record's method is probably further below measured moduli, on average, than that comparison shows.", "properties": {"density": {"bar": "missed, with an error in a change of 9%, against a bar of 5.5% and 80% for predicting no change", "least_change_taken_as_resolved": "10%"}, "Young's modulus": {"bar": "unchecked", "least_change_taken_as_resolved": "22%"}}}, "density_g_per_cm3": {"mean": 6.897, "standard_error": 0.005, "cells": 6}, "youngs_modulus_gpa": {"mean": 65.084, "standard_error": 2.106, "cells": 3}, "mean_coordination": {"mean": 12.263, "standard_error": 0.065, "cells": 6}, "mean_bond_length_angstrom": {"mean": 3.138, "standard_error": 0.003, "cells": 6}, "formation_energy_ev_per_atom": {"mean": 0.001, "standard_error": 0.003, "cells": 6}, "reuss_lower_bound_on_youngs_modulus_gpa": 61.583, "neighbours": {"Al": {"Al": {"number": 0.538, "median_distance_angstrom": 2.855}, "Ta": {"number": 1.0, "median_distance_angstrom": 2.886}, "Zr": {"number": 9.705, "median_distance_angstrom": 3.018}}, "Ta": {"Al": {"number": 1.444, "median_distance_angstrom": 2.886}, "Ta": {"number": 0.741, "median_distance_angstrom": 2.932}, "Zr": {"number": 9.352, "median_distance_angstrom": 3.043}}, "Zr": {"Al": {"number": 1.618, "median_distance_angstrom": 3.018}, "Ta": {"number": 1.079, "median_distance_angstrom": 3.043}, "Zr": {"number": 9.821, "median_distance_angstrom": 3.212}}}, "notes_on_the_results": {"remarks": ["2 of the 6 melts showed Bragg peaks at first, and ended amorphous only when cooled again, faster.", "Cell 1 gave no elastic constants. An atom moved by over 0.15 Å under a strain of 1%, which doesn't count as elastic.", "Cell 3 gave no elastic constants. An atom moved by over 0.15 Å under a strain of 1%, which doesn't count as elastic.", "Cell 4 gave no elastic constants. An atom moved by over 0.15 Å under a strain of 1%, which doesn't count as elastic."]}, "run_times": ["tight r²SCAN relaxation in our DFT code, 6 runs (100 atoms): 39 to 162 s each on 16 vCPUs (AMD EPYC, Intel Xeon).", "r²SCAN relaxations in our DFT code at a strain of each sign, 21 runs (100 atoms): 62 to 265 s each on 16 vCPUs (AMD EPYC, Intel Xeon)."]}